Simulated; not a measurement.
{"material": "amorphous SnO₂ on monolayer WS₂", "family": "amorphous insulators on monolayer channels", "design": {"channel": "WS2", "host": "Sn", "guest": null, "share": 0.3, "nitrogen": 0}, "what": "one periodic stack of amorphous SnO₂ and monolayer WS₂, with two interfaces", "formula": "Sn40W12H8O84S24", "method": "A stack is periodic, with one perfect trigonal prismatic sheet of 12 formula units between the two faces of a film of the insulator. The film was melted and quenched alone by the learned potential PET-MAD, with every mass set to 25 u, and four hydrogens on each face, which extra anions balance (two H₂O in an oxide). Restraints kept it within 21 Å, the anions apart, and each hydrogen on an anion near its face. That potential, with D3's dispersion, laid the sheet on the film and set the stack's height. Then r²SCAN+rVV10 relaxed its atoms for up to about eight steps at Γ, and r²SCAN at one other k-point lined up the sheet and the film's middle by the potentials at their atoms. The insulator's edges are medians over 6 cells of the glass alone, which PET-MAD quenched and r²SCAN relaxed. They are from PBE0 with 1/ε∞ of exact exchange, in one snapshot of PET-MAD's zero-point and 300 K vibrations. The sheet is cut from the 2H crystal, as r²SCAN+rVV10 relaxes that. Its edges are the free sheet's in HSE06, each moved as spin–orbit coupling moves r²SCAN's. The code is our DFT code, but for the crystal, the spin–orbit shifts and the glass's ε∞, which are VASP's.", "check_against_measurements": {"summary": "This method failed its check, against 20 barriers for holes by photoemission on MoS₂ and WS₂ of one or more layers. A change of insulator was 1.31 eV off (root mean square), where 0.5 was allowed and predicting no change gives 1.28. The values were 1.0 eV off, and the worst, one each of TiO₂ and ZnO, 2.5 eV. Three changes of channel on silica were 0.95 eV off, against 0.57. Six conduction edges by internal photoemission were from 0.4 eV too low to 1.4 eV too high. These figures are from before hydrogen was tethered to the anions in the melt. The channel's gap, which the barrier for electrons subtracts, is unchecked, as are the density, the permittivity and the bonds.", "properties": {}}, "caveats": ["The barriers rest on the dipoles of the film's faces, which the potential and the assumed amount of hydrogen set, and the standard errors leave that out. The potential feels no long-range field, and nothing keeps a film unpolarised. So a stack's barriers are for the film's middle, between faces whose own can differ by 2 eV. An insulator that is grown on a sheet may meet it quite differently, and its screening of the sheet's gap isn't included.", "A stack has a gap if r²SCAN gives it over 0.3 eV at its one k-point. The others are averaged in, and the mean is unsound if they are the majority.", "By our own rule, a cell is partly crystallised if its cations' strongest Bragg peak is over half a perfect crystal's. Glassy ones have 0.15 to 0.4 of it, and some lie between.", "The hybrid's gaps of these glasses can miss those of real films by about 2 eV either way. Silica's is 9.9 eV against a measured 8.9 (Afanas'ev and Stesmans, 2000).", "The quick quench leaves defects in some films, such as molecules of water, or silicon with under four anions."], "this_stack": {"electron_barrier_ev": -2.458, "hole_barrier_ev": 3.257, "r2scan_gap_at_one_k_point_ev": 0.261}, "mean_of_all_stacks": {"electron_barrier_ev": -2.174, "hole_barrier_ev": 2.972, "percent_with_a_gap": 56.25}, "partly_crystallised": false, "strongest_bragg_peak_of_the_cations": 0.198, "closest_pair_across_without_hydrogen": {"atoms": "S–O", "angstrom": 2.89}, "hydrogens_on_no_anion": 0, "oxygens_with_two_or_more_hydrogens": 1, "quench_ps": 15.3, "structure_from_learned_potential": {"lattice_angstrom": [[10.97, 0.0, 0.0], [-5.485, 9.5, 0.0], [0.0, 0.0, 26.744]], "sites_fractional": [["W", 0.1724, 0.6843, 0.0561], ["S", 0.8394, 0.3515, 0.9981], ["S", 0.8386, 0.3508, 0.1145], ["W", 0.3387, 0.0177, 0.0555], ["S", 0.0054, 0.6836, 0.9979], ["S", 0.0057, 0.6848, 0.1144], ["W", 0.1726, 0.1847, 0.0557], ["S", 0.8394, 0.8512, 0.9969], ["S", 0.8391, 0.8514, 0.1134], ["W", 0.3398, 0.519, 0.056], ["S", 0.0064, 0.1864, 0.9973], ["S", 0.0057, 0.1846, 0.114], ["W", 0.507, 0.8527, 0.055], ["S", 0.1726, 0.5182, 0.9982], ["S", 0.1735, 0.5186, 0.1148], ["W", 0.5052, 0.3515, 0.0558], ["S", 0.1725, 0.0178, 0.9972], ["S", 0.1727, 0.0183, 0.114], ["W", 0.6731, 0.6851, 0.0555], ["S", 0.3394, 0.3526, 0.9972], ["S", 0.339, 0.352, 0.1142], ["W", 0.8395, 0.0183, 0.0553], ["S", 0.5068, 0.6851, 0.9973], ["S", 0.5079, 0.6882, 0.1132], ["W", 0.6721, 0.1846, 0.0556], ["S", 0.3387, 0.8503, 0.9973], ["S", 0.3405, 0.8519, 0.1139], ["W", 0.8388, 0.5177, 0.0562], ["S", 0.5055, 0.1849, 0.9972], ["S", 0.5052, 0.1846, 0.114], ["W", 0.0061, 0.8514, 0.0556], ["S", 0.6728, 0.5177, 0.9976], ["S", 0.6715, 0.5184, 0.1143], ["W", 0.0062, 0.352, 0.0562], ["S", 0.6733, 0.0191, 0.9965], ["S", 0.6724, 0.0186, 0.1131], ["Sn", 0.5797, 0.697, 0.7596], ["O", 0.5966, 0.2956, 0.4952], ["O", 0.6847, 0.8982, 0.78], ["O", 0.3159, 0.4544, 0.6495], ["O", 0.6121, 0.6992, 0.5481], ["Sn", 0.044, 0.2373, 0.3157], ["O", 0.3389, 0.5692, 0.9026], ["O", 0.1027, 0.4528, 0.5709], ["O", 0.8814, 0.6552, 0.6432], ["O", 0.1004, 0.9526, 0.6692], ["Sn", 0.6554, 0.4215, 0.4346], ["Sn", 0.8749, 0.0079, 0.5066], ["O", 0.8752, 0.9058, 0.5761], ["Sn", 0.7638, 0.6491, 0.5859], ["O", 0.0312, 0.1046, 0.7774], ["Sn", 0.202, 0.2789, 0.7531], ["O", 0.1937, 0.8687, 0.5562], ["O", 0.6968, 0.9524, 0.3512], ["Sn", 0.4116, 0.2159, 0.325], ["Sn", 0.4529, 0.3238, 0.5336], ["O", 0.3247, 0.1878, 0.7293], ["O", 0.5526, 0.4257, 0.8753], ["Sn", 0.8372, 0.9368, 0.3971], ["O", 0.7515, 0.6663, 0.7504], ["O", 0.51, 0.3782, 0.3796], ["Sn", 0.2295, 0.891, 0.3629], ["O", 0.0703, 0.4733, 0.4597], ["O", 0.4624, 0.5753, 0.3127], ["O", 0.269, 0.3585, 0.4422], ["O", 0.2959, 0.1474, 0.4889], ["O", 0.0538, 0.2083, 0.4974], ["Sn", 0.0097, 0.0687, 0.6371], ["O", 0.2322, 0.9842, 0.8074], ["O", 0.0877, 0.2329, 0.6842], ["O", 0.0244, 0.1253, 0.3819], ["O", 0.5721, 0.1808, 0.3203], ["O", 0.4552, 0.7642, 0.6033], ["O", 0.4921, 0.9941, 0.4876], ["Sn", 0.1627, 0.1469, 0.4363], ["Sn", 0.6356, 0.1466, 0.5281], ["O", 0.833, 0.5937, 0.4274], ["O", 0.1739, 0.1396, 0.592], ["Sn", 0.13, 0.4356, 0.6584], ["O", 0.8121, 0.1976, 0.7304], ["O", 0.5506, 0.8502, 0.2684], ["Sn", 0.5352, 0.3384, 0.7313], ["Sn", 0.8942, 0.6636, 0.3583], ["Sn", 0.4117, 0.4936, 0.8513], ["O", 0.4516, 0.7038, 0.709], ["O", 0.737, 0.3038, 0.4064], ["Sn", 0.9005, 0.2909, 0.4359], ["Sn", 0.9092, 0.7732, 0.7004], ["Sn", 0.7449, 0.2062, 0.6628], ["O", 0.2696, 0.3175, 0.8234], ["O", 0.9532, 0.323, 0.3621], ["O", 0.853, 0.1074, 0.6241], ["O", 0.9492, 0.0373, 0.291], ["O", 0.6596, 0.7149, 0.6385], ["Sn", 0.3776, 0.464, 0.3796], ["O", 0.1441, 0.3588, 0.2573], ["Sn", 0.1882, 0.421, 0.5061], ["Sn", 0.6839, 0.9005, 0.6066], ["O", 0.7153, 0.256, 0.5915], ["Sn", 0.4621, 0.5761, 0.6041], ["O", 0.8106, 0.4993, 0.3135], ["Sn", 0.0981, 0.7928, 0.8296], ["Sn", 0.2165, 0.6463, 0.4176], ["O", 0.0039, 0.4949, 0.9083], ["O", 0.1587, 0.4378, 0.7382], ["O", 0.5686, 0.4622, 0.5915], ["O", 0.4686, 0.4717, 0.7478], ["Sn", 0.3481, 0.4282, 0.2597], ["O", 0.163, 0.6524, 0.8125], ["O", 0.5134, 0.6665, 0.4026], ["O", 0.8155, 0.0848, 0.4441], ["Sn", 0.4043, 0.8321, 0.6669], ["O", 0.498, 0.8986, 0.871], ["O", 0.3705, 0.816, 0.3708], ["Sn", 0.2534, 0.0183, 0.6064], ["Sn", 0.9057, 0.4273, 0.5701], ["O", 0.3493, 0.86, 0.7405], ["O", 0.9322, 0.3977, 0.6467], ["O", 0.787, 0.766, 0.3575], ["O", 0.2812, 0.0884, 0.3867], ["O", 0.8613, 0.9295, 0.6909], ["Sn", 0.5095, 0.7718, 0.3376], ["Sn", 0.7254, 0.5567, 0.8206], ["O", 0.5451, 0.4902, 0.4769], ["O", 0.7848, 0.9716, 0.2007], ["O", 0.3453, 0.4291, 0.5464], ["O", 0.3934, 0.6433, 0.8047], ["O", 0.0886, 0.678, 0.3678], ["O", 0.6059, 0.989, 0.6569], ["O", 0.8535, 0.5639, 0.545], ["O", 0.904, 0.6692, 0.8536], ["Sn", 0.8492, 0.0488, 0.7479], ["Sn", 0.3189, 0.721, 0.8698], ["Sn", 0.2611, 0.645, 0.7504], ["O", 0.6667, 0.3769, 0.7879], ["Sn", 0.2433, 0.9696, 0.7326], ["Sn", 0.3048, 0.9676, 0.4968], ["O", 0.835, 0.2064, 0.2801], ["O", 0.0519, 0.7842, 0.7488], ["O", 0.4296, 0.3044, 0.2583], ["O", 0.3206, 0.0002, 0.2982], ["Sn", 0.7546, 0.9963, 0.2726], ["O", 0.3363, 0.6296, 0.481], ["O", 0.2642, 0.2953, 0.3326], ["O", 0.703, 0.0018, 0.5413], ["O", 0.6044, 0.2664, 0.6808], ["O", 0.2033, 0.6482, 0.6756], ["O", 0.2366, 0.5239, 0.369], ["O", 0.4324, 0.141, 0.5659], ["O", 0.0469, 0.8575, 0.3281], ["O", 0.1876, 0.7833, 0.8953], ["O", 0.3454, 0.9812, 0.6628], ["O", 0.8391, 0.2928, 0.5081], ["O", 0.9934, 0.9615, 0.4564], ["Sn", 0.774, 0.3084, 0.3281], ["O", 0.4275, 0.5616, 0.2032], ["O", 0.7324, 0.8345, 0.4636], ["Sn", 0.5428, 0.6745, 0.4771], ["O", 0.2138, 0.8309, 0.4415], ["O", 0.6118, 0.6491, 0.8328], ["H", 0.8856, 0.023, 0.1962], ["H", 0.4104, 0.0064, 0.2906], ["H", 0.4791, 0.6558, 0.2172], ["H", 0.0192, 0.9245, 0.315], ["H", 0.516, 0.3257, 0.8714], ["H", 0.0467, 0.5974, 0.9087], ["H", 0.946, 0.4674, 0.8788], ["H", 0.5603, 0.8995, 0.8451]]}, "structure_after_r2scan": {"lattice_angstrom": [[10.97, 0.0, 0.0], [-5.485, 9.5, 0.0], [0.0, 0.0, 26.744]], "sites_fractional": [["W", 0.2004, 0.741, 0.0551], ["S", 0.8661, 0.4073, 0.9964], ["S", 0.8677, 0.4063, 0.113], ["W", 0.3672, 0.0734, 0.0542], ["S", 0.0328, 0.7386, 0.9964], ["S", 0.0334, 0.7411, 0.1134], ["W", 0.2002, 0.2399, 0.0534], ["S", 0.8671, 0.9067, 0.9951], ["S", 0.8687, 0.908, 0.1115], ["W", 0.3677, 0.574, 0.0542], ["S", 0.0342, 0.2417, 0.9949], ["S", 0.0342, 0.2408, 0.1122], ["W", 0.5346, 0.907, 0.0542], ["S", 0.2031, 0.5783, 0.9959], ["S", 0.201, 0.5734, 0.1132], ["W", 0.534, 0.4066, 0.0544], ["S", 0.201, 0.073, 0.995], ["S", 0.2005, 0.074, 0.1125], ["W", 0.7001, 0.7404, 0.0541], ["S", 0.3684, 0.4074, 0.9957], ["S", 0.3658, 0.4053, 0.1122], ["W", 0.8675, 0.0744, 0.0535], ["S", 0.5339, 0.7403, 0.9954], ["S", 0.5339, 0.7403, 0.1127], ["W", 0.7002, 0.2399, 0.0543], ["S", 0.3668, 0.9061, 0.9961], ["S", 0.3683, 0.9079, 0.1132], ["W", 0.8663, 0.5734, 0.055], ["S", 0.5339, 0.2402, 0.9956], ["S", 0.5336, 0.2398, 0.113], ["W", 0.0346, 0.9071, 0.0538], ["S", 0.7007, 0.5734, 0.9959], ["S", 0.6993, 0.5738, 0.1133], ["W", 0.0348, 0.4083, 0.0538], ["S", 0.7, 0.0736, 0.9952], ["S", 0.7014, 0.0736, 0.1127], ["Sn", 0.5704, 0.6773, 0.7604], ["O", 0.5886, 0.2766, 0.4939], ["O", 0.681, 0.8779, 0.7813], ["O", 0.3037, 0.438, 0.648], ["O", 0.6035, 0.6884, 0.5487], ["Sn", 0.0312, 0.2089, 0.313], ["O", 0.3055, 0.5246, 0.9038], ["O", 0.0974, 0.4466, 0.5688], ["O", 0.8735, 0.6435, 0.6436], ["O", 0.0912, 0.9411, 0.67], ["Sn", 0.6561, 0.4055, 0.4342], ["Sn", 0.8757, 0.9956, 0.5063], ["O", 0.8657, 0.8875, 0.5761], ["Sn", 0.7592, 0.6415, 0.5858], ["O", 0.0247, 0.0989, 0.7786], ["Sn", 0.1997, 0.2688, 0.7529], ["O", 0.1819, 0.8617, 0.5579], ["O", 0.682, 0.9176, 0.352], ["Sn", 0.4107, 0.2091, 0.3232], ["Sn", 0.4515, 0.3161, 0.5329], ["O", 0.317, 0.1723, 0.7274], ["O", 0.5454, 0.4089, 0.8776], ["Sn", 0.8275, 0.9145, 0.3977], ["O", 0.7418, 0.6452, 0.7507], ["O", 0.5108, 0.3672, 0.3797], ["Sn", 0.2302, 0.8874, 0.3637], ["O", 0.0719, 0.4678, 0.4567], ["O", 0.4654, 0.5639, 0.3112], ["O", 0.2619, 0.3535, 0.4387], ["O", 0.2931, 0.1459, 0.4876], ["O", 0.0421, 0.2082, 0.4919], ["Sn", 0.9978, 0.0544, 0.6393], ["O", 0.2178, 0.975, 0.8058], ["O", 0.0799, 0.2213, 0.685], ["O", 0.0145, 0.0974, 0.3792], ["O", 0.5741, 0.1814, 0.3184], ["O", 0.4429, 0.7472, 0.6031], ["O", 0.4758, 0.9744, 0.4937], ["Sn", 0.162, 0.1406, 0.4326], ["Sn", 0.6361, 0.1338, 0.5251], ["O", 0.8397, 0.5705, 0.4277], ["O", 0.1529, 0.1233, 0.5908], ["Sn", 0.1224, 0.4251, 0.6613], ["O", 0.7983, 0.1776, 0.7293], ["O", 0.5149, 0.8459, 0.2757], ["Sn", 0.5271, 0.3229, 0.7292], ["Sn", 0.9006, 0.6499, 0.3592], ["Sn", 0.4047, 0.479, 0.8533], ["O", 0.4476, 0.6945, 0.7092], ["O", 0.7374, 0.2841, 0.4068], ["Sn", 0.9063, 0.2744, 0.4359], ["Sn", 0.8987, 0.7569, 0.7017], ["Sn", 0.7357, 0.1897, 0.6613], ["O", 0.2719, 0.3033, 0.822], ["O", 0.963, 0.3122, 0.3623], ["O", 0.8418, 0.0905, 0.6237], ["O", 0.93, 0.0101, 0.2881], ["O", 0.6509, 0.7031, 0.6387], ["Sn", 0.3815, 0.456, 0.378], ["O", 0.1362, 0.3413, 0.2584], ["Sn", 0.186, 0.4165, 0.5053], ["Sn", 0.6721, 0.8844, 0.6046], ["O", 0.7086, 0.2407, 0.5895], ["Sn", 0.4541, 0.5623, 0.6046], ["O", 0.8232, 0.4885, 0.3137], ["Sn", 0.0898, 0.7836, 0.8297], ["Sn", 0.2191, 0.6504, 0.4214], ["O", 0.0323, 0.4932, 0.899], ["O", 0.1531, 0.4277, 0.74], ["O", 0.5641, 0.4529, 0.5915], ["O", 0.4585, 0.4553, 0.7416], ["Sn", 0.3423, 0.4237, 0.2578], ["O", 0.162, 0.6472, 0.8149], ["O", 0.5232, 0.6536, 0.4032], ["O", 0.8065, 0.0651, 0.4432], ["Sn", 0.3944, 0.8171, 0.667], ["O", 0.4526, 0.8422, 0.8839], ["O", 0.379, 0.8326, 0.381], ["Sn", 0.2428, 0.0116, 0.6079], ["Sn", 0.8996, 0.4149, 0.5695], ["O", 0.3443, 0.8498, 0.7409], ["O", 0.9249, 0.3817, 0.6459], ["O", 0.7893, 0.7444, 0.3612], ["O", 0.2822, 0.0829, 0.3863], ["O", 0.8528, 0.915, 0.6928], ["Sn", 0.4774, 0.7482, 0.3412], ["Sn", 0.7141, 0.532, 0.822], ["O", 0.5477, 0.4785, 0.4774], ["O", 0.7327, 0.9093, 0.2066], ["O", 0.3407, 0.4192, 0.5452], ["O", 0.3895, 0.6195, 0.8038], ["O", 0.0965, 0.6724, 0.3677], ["O", 0.5935, 0.9749, 0.6538], ["O", 0.8456, 0.5511, 0.5455], ["O", 0.8975, 0.6368, 0.8524], ["Sn", 0.8404, 0.0341, 0.75], ["Sn", 0.2627, 0.6748, 0.8855], ["Sn", 0.2615, 0.6365, 0.7538], ["O", 0.6525, 0.3556, 0.7868], ["Sn", 0.2343, 0.9545, 0.7322], ["Sn", 0.2928, 0.9623, 0.4988], ["O", 0.8236, 0.1809, 0.2836], ["O", 0.0437, 0.7677, 0.7486], ["O", 0.4187, 0.2957, 0.2572], ["O", 0.3202, 0.9925, 0.2984], ["Sn", 0.7281, 0.9684, 0.2758], ["O", 0.3374, 0.6241, 0.4812], ["O", 0.2577, 0.283, 0.3351], ["O", 0.7019, 0.9898, 0.5394], ["O", 0.6017, 0.258, 0.6782], ["O", 0.1956, 0.6354, 0.6779], ["O", 0.2748, 0.5628, 0.3666], ["O", 0.4187, 0.1366, 0.5682], ["O", 0.047, 0.8471, 0.3283], ["O", 0.1657, 0.7831, 0.8978], ["O", 0.3334, 0.9645, 0.6624], ["O", 0.8366, 0.2844, 0.5062], ["O", 0.0009, 0.9575, 0.4592], ["Sn", 0.776, 0.2958, 0.3298], ["O", 0.4066, 0.5634, 0.204], ["O", 0.7368, 0.817, 0.4656], ["Sn", 0.5423, 0.6614, 0.477], ["O", 0.1977, 0.8242, 0.4444], ["O", 0.6057, 0.629, 0.8333], ["H", 0.8278, 0.9282, 0.2017], ["H", 0.4028, 0.9876, 0.2877], ["H", 0.4577, 0.6567, 0.219], ["H", 0.013, 0.9086, 0.3146], ["H", 0.5073, 0.308, 0.8782], ["H", 0.9794, 0.5425, 0.894], ["H", 0.9957, 0.4206, 0.8736], ["H", 0.5177, 0.83, 0.863]]}, "definitions": "The barrier for holes is the channel's valence edge less the insulator's, and that for electrons is the insulator's conduction edge less the channel's. By our own rule, the glass's valence edge passes over one filled level for every 20 anions, which in oxides usually puts it 0.2 to 0.7 eV under the highest, and with nitrogen can put it further. Its conduction edge passes over up to as many empty levels that are spread over fewer than ten atoms.", "run_times": ["r²SCAN and HSE06 on the channel in our DFT code, 2 runs (3 to 12 atoms): 22 to 28 s each on 16 vCPUs (AMD EPYC, Intel Xeon).", "melt, quench and vibrations of the glass with PET-MAD, 6 runs (111 atoms): 838 to 2,584 s each on 4 vCPUs (AMD EPYC, Intel Xeon).", "r²SCAN relaxation of the glass in our DFT code, 6 runs (111 atoms): 96 to 337 s each on 16 vCPUs (AMD EPYC).", "levels of the glass in our DFT code, once with HSE06 and twice with dielectric-dependent PBE0, 6 runs (111 atoms): 281 to 1,157 s each on 16 vCPUs (AMD EPYC, Intel Xeon).", "melt and quench of the film with PET-MAD, 16 runs (132 atoms): 1,699 to 2,839 s each on 4 vCPUs (AMD EPYC).", "relaxation of the sheet on the film with PET-MAD and D3, 16 runs (168 atoms): 513 to 795 s each on 4 vCPUs (AMD EPYC).", "r²SCAN+rVV10 relaxation of the stack in our DFT code, 16 runs (168 atoms): 69 to 155 s each on 16 vCPUs (AMD EPYC, Intel Xeon)."]}